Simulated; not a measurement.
{"formula": "InAlN2", "space_group": "Pmc2_1", "property": "core-level shift in X-ray photoemission", "of": {"line": "N 1s", "reference": "TiN, in space group 225"}, "method": {"name": "r²SCAN without spin–orbit coupling, with a core electron taken out of one atom in a supercell of 64 atoms, and the valence electrons relaxed (ΔSCF). Our own script subtracts the reference crystal's result", "program": "VASP 6.6.1, with our DFT code and pydefect 0.10.1 for a charged supercell's images", "known_error": "In our tests on 31 lines of mostly covalent crystals with a gap and no oxygen or halogen, it missed the measured shifts by 0.3 eV on average, usually too high, and by about 0.9 in diamond, AlN and ZnS, while in ionic oxides most shifts were about 1 eV too high."}, "notes": ["The hole leaves the supercell charged. The screening part includes a correction of +0.40 eV for its periodic images, with the electrons' permittivity of 5.4 to 5.6 that our DFT code gives in r²SCAN.", "Counted from the valence band's top, as the known error's measurements of such crystals are too, a shift tells as much of that top as of the atom's charge. Counted from the Fermi level, as most spectra are, the line would lie higher by up to that top's real distance from the conduction band. The top is r²SCAN's, whose error differs between kinds of state, so a small shift between two crystals with unlike tops may be the functional's.", "The sites of N are numbered as the structure lists them, and a value without a site is the mean over its atoms.", "A positive shift is a higher binding energy than the reference's. The initial-state part is from the level's depth in the ground state, and the screening part is positive where the hole is screened less well than in the reference. Satellites, vibrations and surfaces are left out.", "The level's depth is from the crystal's own cell, and the screening part from two runs of the supercell with the same settings, with the hole and without. There the hole's atom is a species of its own, and the others may have softer PAW files.", "The reference was calculated at its measured structure.", "The remaining notes are on the crystal's structure and ground state.", "The gap in r²SCAN is typically 20 to 30% too narrow, by our tests."], "values": {"binding_energy_from_the_valence_band_top_eV": 395.06, "binding_energy_shift_eV": -2.11, "initial_state_part_eV": -2.94, "screening_part_eV": 0.83, "binding_energy_from_the_valence_band_top_by_site_eV": {"N1": 395.18, "N2": 394.94}, "binding_energy_shift_by_site_eV": {"N1": -1.99, "N2": -2.23}, "initial_state_part_by_site_eV": {"N1": -2.76, "N2": -3.12}, "screening_part_by_site_eV": {"N1": 0.77, "N2": 0.89}, "counted_from": "the valence band's top", "reference_counted_from": "the Fermi level"}, "structure": {"cell": {"a": 3.294, "b": 5.771, "c": 5.372}, "sites": [["In", "2a", 0, 0.176, 0], ["Al", "2b", 0.5, 0.3394, 0.4984], ["N", "2a", 0, 0.1893, 0.5937], ["N", "2b", 0.5, 0.3659, 0.1484]], "relaxed_in": "r²SCAN", "starting_structure": "an ordered model of a disordered alloy, made by putting other elements into a structure from the Materials Project or the Crystallography Open Database and relaxing it with the learned potential PET-OMat"}, "ground_state": {"method": "r²SCAN", "program": "our DFT code", "energy_above_hull_meV_per_atom": 39, "magnetic_order": "none"}, "notes_on_the_results": {"notes": ["The remaining notes are on the crystal's structure and ground state.", "Another structure of this formula, one from the Materials Project in space group Pna2_1, lies 26 meV per atom below the crystal."]}, "run_times": {"this_property": ["Our DFT code, r²SCAN DFPT permittivity and Born charges with their ground state (8 atoms, 168 k-points, 832-point k-mesh for the density and further k-points of its own for the field's response): 36 s on 16 vCPUs (AMD EPYC).", "pydefect, image-charge correction: 2 s on 4 vCPUs (AMD EPYC).", "Its runs, timed or not, include those on its reference."]}}